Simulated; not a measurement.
{"formula": "K2Cd2Ge2O7", "space_group": "P-31m", "property": "phonon spectrum", "method": {"name": "harmonic phonons by finite displacements in r²SCAN", "program": "Our DFT code for the forces and phonopy 4.13 for the interpolation, with our own scripts for the force constants and sums", "known_error": "In our tests of r²SCAN, 11 of 136 crystals with a measured structure had an imaginary mode, and in 7 crystals whose lowest mode was at 20i to 73i cm⁻¹, VASP's lay within 9 cm⁻¹ of it."}, "notes": ["The force constants are from frozen waves at 4 distinct wavevectors, on a superlattice that is at least 10 Å across.", "The LO–TO splitting is from Born charges and ε∞ found by perturbation theory in our DFT code with r²SCAN.", "The optical frequencies at Γ are without the shift of the longitudinal modes.", "The zone's boundary is listed only where a wave doubles the cell.", "The dispersion's lines are in the reciprocal axes of the conventional cell, and run from Γ up to the wave that doubles the primitive cell. A point with * is interpolated, which is least sure for the lowest branches, and can make a real mode imaginary. At ζ = 0 the longitudinal modes have their shift for that direction.", "A negative frequency is an imaginary one.", "The remaining notes are on the crystal's structure and ground state.", "The gap in r²SCAN is typically 20 to 30% too narrow, by our tests."], "caution": "Some of these results are doubtful; see the notes after them.", "values": {"has_imaginary_modes": true, "most_imaginary_frequency_cm-1": -54, "most_imaginary_at": "L", "highest_frequency_cm-1": 922, "optical_frequencies_at_gamma_cm-1": [29, 29, 75, 107, 107, 123, 127, 127, 141, 141, 146, 161, 161, 170, 170, 196, 274, 274, 289, 293, 299, 342, 342, 352, 366, 366, 368, 368, 430, 683, 701, 701, 716, 716, 754, 885], "highest_longitudinal_frequency_at_gamma_cm-1": 922, "frequencies_at_zone_boundary_cm-1": {"L": [-54, 35, 75, 88, 100, 102, 108, 109, 122, 124, 126, 133, 133, 154, 157, 174, 180, 182, 188, 241, 256, 283, 317, 320, 327, 328, 357, 369, 387, 389, 397, 416, 681, 714, 720, 726, 745, 769, 890], "A": [-17, -17, 54, 54, 71, 71, 99, 107, 123, 137, 137, 151, 157, 157, 158, 158, 169, 169, 174, 291, 300, 300, 304, 311, 311, 346, 367, 367, 375, 375, 415, 418, 701, 701, 716, 716, 741, 747, 922], "M": [12, 69, 75, 79, 84, 89, 100, 118, 121, 127, 128, 137, 147, 155, 166, 168, 169, 171, 194, 237, 279, 280, 283, 292, 296, 347, 360, 384, 385, 397, 410, 410, 678, 717, 718, 725, 747, 776, 882]}, "dispersion_cm-1": {"(ζ, 0, 0)": {"ζ = 0": [0, 0, 0, 29, 52, 75, 107, 107, 123, 127, 127, 141, 141, 146, 161, 161, 170, 196, 211, 274, 274, 289, 293, 299, 342, 343, 352, 366, 366, 368, 420, 430, 683, 701, 716, 716, 754, 778, 885], "ζ = 1/4*": [20, 47, 50, 72, 81, 94, 94, 99, 126, 128, 129, 140, 144, 149, 153, 159, 179, 186, 201, 268, 274, 280, 286, 290, 321, 345, 352, 374, 380, 382, 414, 424, 681, 706, 720, 720, 750, 778, 884], "ζ = 1/2": [12, 69, 75, 79, 84, 89, 100, 118, 121, 127, 128, 137, 147, 155, 166, 168, 169, 171, 194, 237, 279, 280, 283, 292, 296, 347, 360, 384, 385, 397, 410, 410, 678, 717, 718, 725, 747, 776, 882]}, "(ζ, ζ, 0)": {"ζ = 0": [0, 0, 0, 29, 52, 75, 107, 107, 123, 127, 127, 141, 141, 146, 161, 161, 170, 196, 211, 274, 274, 289, 293, 299, 342, 343, 352, 366, 366, 368, 420, 430, 683, 701, 716, 716, 754, 778, 885], "ζ = 1/3*": [46, 46, 61, 75, 90, 90, 111, 111, 113, 129, 129, 148, 148, 155, 164, 164, 176, 176, 188, 226, 278, 279, 287, 292, 292, 355, 355, 381, 381, 408, 408, 408, 681, 713, 713, 747, 756, 756, 882], "ζ = 1/2": [12, 69, 75, 79, 84, 89, 100, 118, 121, 127, 128, 137, 147, 155, 166, 168, 169, 171, 194, 237, 279, 280, 283, 292, 296, 347, 360, 384, 385, 397, 410, 410, 678, 717, 718, 725, 747, 776, 882]}, "(0, 0, ζ)": {"ζ = 0": [0, 0, 0, 29, 29, 75, 107, 107, 123, 127, 127, 141, 141, 160, 161, 161, 170, 170, 197, 274, 274, 293, 299, 342, 342, 352, 366, 366, 368, 368, 406, 430, 701, 701, 716, 716, 733, 754, 922], "ζ = 1/4*": [16, 16, 31, 31, 73, 84, 92, 92, 118, 132, 132, 151, 151, 160, 160, 166, 169, 169, 182, 283, 283, 292, 301, 330, 330, 349, 366, 366, 372, 372, 409, 426, 701, 701, 716, 716, 736, 752, 922], "ζ = 1/2": [-17, -17, 54, 54, 71, 71, 99, 107, 123, 137, 137, 151, 157, 157, 158, 158, 169, 169, 174, 291, 300, 300, 304, 311, 311, 346, 367, 367, 375, 375, 415, 418, 701, 701, 716, 716, 741, 747, 922]}}, "density_of_states": {"bin_width_cm-1": 50, "percent_of_modes": [3, 10, 19, 14, 2, 9, 9, 10, 5, 0, 0, 0, 0, 3, 10, 3, 0, 2, 0], "percent_imaginary": 1.7}, "mean_frequency_cm-1": null, "zero_point_energy_meV_per_atom": null, "vibrational_entropy_J_per_K_mol_atoms": null, "isochoric_heat_capacity_J_per_K_mol_atoms": null}, "structure": {"cell": {"a": 5.472, "c": 7.031}, "sites": [["K", "2c", "1/3", "2/3", 0], ["Cd", "2d", "1/3", "2/3", 0.5], ["Ge", "2e", 0, 0, 0.2546], ["O", "1a", 0, 0, 0], ["O", "6k", 0.3133, 0, 0.3066]], "relaxed_in": "r²SCAN", "starting_structure": "a calculated one, made by putting other elements into a structure from the Materials Project or the Crystallography Open Database and relaxing it with the learned potential PET-OMat"}, "ground_state": {"method": "r²SCAN", "program": "our DFT code", "energy_above_hull_meV_per_atom": 0, "magnetic_order": "none"}, "notes_on_the_results": {"notes": ["There are imaginary modes at 2 of the 4 wavevectors that were calculated. The lowest calculated mode is 54i cm⁻¹ at L. It has 71% of its kinetic energy on O and 19% on Cd. O moves furthest. So the crystal would distort at 0 K, unless zero-point motion prevents it. Heat can make such a structure stable, which harmonic phonons can't show.", "The sums over the modes don't count as values, since they need every mode to be real. With every imaginary mode, which is 1.7% of all, taken as a real one of the same size, the sums over the zone give a mean frequency of 306 cm⁻¹, a zero-point energy of 56.8 meV per atom, and at 298 K an entropy of 26.3 and a heat capacity of 20.1 J/(K·mol of atoms). The lowest gap in the spectrum runs from 211 to 225 cm⁻¹."]}, "run_times": {"this_property": ["Our DFT code, r²SCAN single point, 13 runs (13 atoms, 96 k-points): 12 to 31 s each on 4 vCPUs (Intel Xeon), summing to 6.1 min.", "Our DFT code, r²SCAN single point, 30 runs (26 atoms, 48 k-points): 10 to 24 s each on 16 vCPUs (Intel Xeon), summing to 8.3 min.", "Our DFT code, r²SCAN DFPT permittivity and Born charges with their ground state (13 atoms, 81 k-points, further k-points of its own for the field's response): 17 s on 16 vCPUs (Intel Xeon).", "phonopy, phonon spectrum and thermal properties from given force constants (13 atoms): 4 s on 4 vCPUs (AMD EPYC).", "phonopy, phonon density of states from given force constants (13 atoms): 2 s on 4 vCPUs (AMD EPYC).", "phonopy, phonon dispersion from given force constants (13 atoms): 2 s on 4 vCPUs (AMD EPYC).", "Together these used 2.7 vCPU-hours."]}}